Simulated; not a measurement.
{"material": "Bi(0001) on BaF₂(110) (fluorite structure)", "family": "metal films on oxides and halides", "design": {"metal": "Bi(0001)", "substrate": "BaF2(110)"}, "interface": "Bi(0001) on BaF₂(110) (fluorite structure)", "metal_structure": "α-arsenic", "model": "A clean film on a clean face, at 0 K. It is strained to a common cell with at least six of its atoms to a layer, and never to a smaller one or a multiple of that, even where the two lattices match, so it usually meets the face at many different sites. The work of adhesion is the work to part them, or twice the metal's surface energy if that is less. The contact angle follows from it by the Young–Dupré equation.", "method": "r²SCAN+rVV10 with PAW, in the DFT code. The learned potential PET-MAD searched for the face's reconstruction and the film's placing, and DFT relaxed the lowest that it found, with the ceramic's lower half held and the film's outer layers rigid. There is no dipole correction. Each material's crystal, the ceramic's surface energy and the metal's were calculated once beforehand, and aren't among this design's timed runs. The crystals are from the DFT code, and a surface energy whose method isn't given above is from the DFT code.", "check_against_measurements": {"summary": "The work of adhesion was compared with published wetting, mostly read at second hand (Harding 1970, Ogino 1973, Li 1992, Gladkikh 2015, and others). Nearly all is of liquid drops, whose works were divided by 0.78, the median ratio of the liquids' measured tensions to the calculated surface energies. On 46 pairs, changes were 0.73 J/m² off, against 0.84 for predicting none, but changes of substrate alone were no better than predicting none, and Fe, Co and Ni on silica came out about 1 J/m² too low. So the least change is supported only for a change of metal. A single contact angle, fitted to all pairs, does better, at 0.60. Pairs that reacted in the laboratory were left out, though some are allowed here, such as Ti on MgO. The angle was not scored, and the height and the barrier are unchecked. Three pairs that were found later, on Y₂O₃ and BaTiO₃, were missed by 0.4 to 0.6 J/m², and leave those figures nearly as they are. Only 16 of the listed crystals were compared, so the rest are unchecked, as are films of Sb, Bi and compounds.", "properties": {"work of adhesion": {"bar": "missed, with an error in a change of 0.73 J/m² where at most 0.45 was allowed, and 73% of signs right where 80% were needed", "least_change_taken_as_resolved": "0.8 J/m²"}}, "failed": {"a work of adhesion's change between two substrates": "an error in a change of 0.68 J/m², against a bar of 0.45 and 0.60 for predicting no change"}}, "warnings": ["There is no spin–orbit coupling, which weakens the bonds of metallic bismuth, and lowers the conduction edge of a compound of lead or bismuth."], "work_of_adhesion_J_per_m2": 0.21, "work_to_part_J_per_m2": 0.21, "work_to_part_before_sides_relax_J_per_m2": 0.23, "work_to_part_by_PET_MAD_J_per_m2": 0.08, "given_back_as_sides_relax_J_per_m2": {"film": 0.02, "ceramic": 0.0}, "contact_angle_degrees": 109, "metal_surface_energy_J_per_m2": 0.31, "ceramic_surface_energy_mean_of_both_faces_J_per_m2": 0.6, "first_layer_above_highest_ceramic_atom_angstrom": 3.16, "first_layer_to_nearest_ceramic_atom": {"Bi–F": {"least_angstrom": 3.11, "mean_angstrom": 3.66, "film_atoms": 6, "film_atoms_near_the_least": 2, "near_means_within_angstrom": 0.35}, "Bi–Ba": {"least_angstrom": 3.64, "mean_angstrom": 4.04, "film_atoms": 6, "film_atoms_near_the_least": 2, "near_means_within_angstrom": 0.35}}, "in_the_top_angstrom_of_a_cell_of_the_bare_face": "2 F and 1 Ba", "area_angstrom2": 107.4, "film_principal_strains": [0.0492, -0.0362], "angle_as_laid_between_film_shortest_in_plane_bond_and_face_shortest_repeat_degrees": 0.0, "k_mesh": [6, 1, 1], "electron_barrier_with_HSE06_edges_eV": 4.34, "ceramic_HSE06_gap_on_its_mesh_eV": 8.86, "barrier_range_over_the_middle_atoms_eV": 0.48, "barrier_definition": "The bulk's HSE06 conduction edge, lined up on the electrostatic potential at the slab's middle atoms, less the slab's r²SCAN+rVV10 Fermi level. The range is the span of those atoms' line-ups. That span is between single sites of a thin, relaxed slab, and isn't the mean's error. In 173 test designs the innermost atoms alone moved the mean by at most about 0.25 eV.", "crystals": ["Bi is indexed in R-3m, with a = 4.521 Å, c = 12.034 Å, as DFT relaxed it. It started from the Crystallography Open Database's entry 9009658, which PET-MAD relaxed first."], "structure_relaxed_by_PET_MAD": {"cell_angstrom": [[4.357, 0.0, 0.0], [0.0, 24.646, 0.0], [0.0, 0.0, 30.746]], "elements": ["F", "F", "F", "F", "Ba", "Ba", "Ba", "Ba", "F", "F", "F", "F", "F", "F", "F", "F", "Ba", "Ba", "Ba", "Ba", "F", "F", "F", "F", "F", "F", "F", "F", "Ba", "Ba", "Ba", "Ba", "F", "F", "F", "F", "F", "F", "F", "F", "Ba", "Ba", "Ba", "Ba", "F", "F", "F", "F", "Bi", "Bi", "Bi", "Bi", "Bi", "Bi", "Bi", "Bi", "Bi", "Bi", "Bi", "Bi", "Bi", "Bi", "Bi", "Bi", "Bi", "Bi", "Bi", "Bi", "Bi", "Bi", "Bi", "Bi", "Bi", "Bi", "Bi", "Bi", "Bi", "Bi", "Bi", "Bi", "Bi", "Bi", "Bi", "Bi"], "positions_angstrom": [[2.179, 1.425, 5.513], [2.179, 7.587, 5.513], [2.179, 13.748, 5.513], [2.179, 19.91, 5.513], [4.356, 0.0, 5.547], [4.356, 6.162, 5.547], [4.356, 12.323, 5.547], [4.356, 18.485, 5.547], [2.181, 4.732, 5.5], [2.181, 10.894, 5.5], [2.181, 17.055, 5.5], [2.181, 23.217, 5.5], [0.0, 4.621, 7.596], [0.0, 10.783, 7.596], [0.0, 16.944, 7.596], [0.0, 23.106, 7.596], [2.178, 3.081, 7.596], [2.178, 9.242, 7.596], [2.178, 15.404, 7.596], [2.178, 21.565, 7.596], [0.0, 1.54, 7.596], [0.0, 7.702, 7.596], [0.0, 13.863, 7.596], [0.0, 20.025, 7.596], [2.179, 1.537, 9.814], [2.179, 7.688, 9.786], [2.179, 13.873, 9.824], [2.18, 20.027, 9.814], [0.0, -0.004, 9.884], [-0.0, 6.151, 9.878], [-0.0, 12.329, 9.882], [0.001, 18.48, 9.881], [2.18, 4.599, 9.822], [2.18, 10.799, 9.788], [2.181, 16.933, 9.815], [2.181, 23.096, 9.82], [4.356, 4.512, 11.972], [4.356, 10.692, 11.943], [4.358, 16.83, 11.945], [4.359, 23.002, 11.963], [2.178, 3.062, 11.871], [2.177, 9.241, 11.822], [2.179, 15.402, 11.877], [2.18, 21.562, 11.872], [0.003, 1.627, 11.963], [0.002, 7.798, 11.922], [0.003, 13.932, 12.016], [0.004, 20.117, 11.949], [6.526, 41.791, 15.447], [4.349, 37.621, 15.304], [6.53, 33.545, 15.586], [4.354, 29.428, 15.4], [6.529, 25.331, 15.364], [4.348, 45.847, 15.441], [4.348, 43.174, 17.042], [6.526, 39.031, 16.928], [4.352, 35.024, 17.08], [6.533, 30.795, 17.05], [4.35, 26.724, 16.969], [6.526, 47.309, 16.996], [6.535, 44.83, 19.622], [4.356, 40.723, 19.622], [6.535, 36.615, 19.622], [4.356, 32.507, 19.622], [6.535, 28.4, 19.622], [4.356, 24.292, 19.622], [6.535, 42.092, 21.235], [4.356, 37.984, 21.235], [6.535, 33.877, 21.235], [4.356, 29.769, 21.235], [6.535, 25.661, 21.235], [4.356, 46.2, 21.235], [4.356, 43.461, 23.634], [6.535, 39.354, 23.634], [4.356, 35.246, 23.634], [6.535, 31.138, 23.634], [4.356, 27.03, 23.634], [6.535, 47.569, 23.634], [6.535, 44.83, 25.246], [4.356, 40.723, 25.246], [6.535, 36.615, 25.246], [4.356, 32.507, 25.246], [6.535, 28.4, 25.246], [4.356, 24.292, 25.246]]}, "structure_relaxed_by_DFT": {"cell_angstrom": [[4.357, 0.0, 0.0], [0.0, 24.646, 0.0], [0.0, 0.0, 30.746]], "elements": ["F", "F", "F", "F", "Ba", "Ba", "Ba", "Ba", "F", "F", "F", "F", "F", "F", "F", "F", "Ba", "Ba", "Ba", "Ba", "F", "F", "F", "F", "F", "F", "F", "F", "Ba", "Ba", "Ba", "Ba", "F", "F", "F", "F", "F", "F", "F", "F", "Ba", "Ba", "Ba", "Ba", "F", "F", "F", "F", "Bi", "Bi", "Bi", "Bi", "Bi", "Bi", "Bi", "Bi", "Bi", "Bi", "Bi", "Bi", "Bi", "Bi", "Bi", "Bi", "Bi", "Bi", "Bi", "Bi", "Bi", "Bi", "Bi", "Bi", "Bi", "Bi", "Bi", "Bi", "Bi", "Bi", "Bi", "Bi", "Bi", "Bi", "Bi", "Bi"], "positions_angstrom": [[2.179, 1.425, 5.513], [2.179, 7.587, 5.513], [2.179, 13.748, 5.513], [2.179, 19.91, 5.513], [4.356, 0.0, 5.547], [4.356, 6.162, 5.547], [4.356, 12.323, 5.547], [4.356, 18.485, 5.547], [2.181, 4.732, 5.5], [2.181, 10.894, 5.5], [2.181, 17.055, 5.5], [2.181, 23.217, 5.5], [0.0, 4.621, 7.596], [0.0, 10.783, 7.596], [0.0, 16.944, 7.596], [0.0, 23.106, 7.596], [2.178, 3.081, 7.596], [2.178, 9.242, 7.596], [2.178, 15.404, 7.596], [2.178, 21.565, 7.596], [0.0, 1.54, 7.596], [0.0, 7.702, 7.596], [0.0, 13.863, 7.596], [0.0, 20.025, 7.596], [2.178, 1.544, 9.808], [2.178, 7.684, 9.763], [2.178, 13.872, 9.808], [2.178, 20.03, 9.804], [-0.0, -0.001, 9.869], [0.0, 6.152, 9.853], [0.0, 12.332, 9.852], [-0.0, 18.486, 9.867], [2.178, 4.603, 9.811], [2.178, 10.813, 9.761], [2.178, 16.935, 9.805], [2.178, 23.105, 9.804], [4.357, 4.532, 11.938], [4.357, 10.72, 11.914], [4.357, 16.822, 11.923], [4.357, 23.022, 11.941], [2.178, 3.068, 11.868], [2.179, 9.251, 11.79], [2.178, 15.401, 11.861], [2.178, 21.574, 11.864], [-0.0, 1.637, 11.939], [0.0, 7.808, 11.88], [-0.0, 13.923, 11.996], [-0.0, 20.116, 11.915], [6.533, 41.892, 15.165], [4.355, 37.598, 14.951], [6.533, 33.56, 15.416], [4.355, 29.508, 15.11], [6.534, 25.312, 15.065], [4.355, 45.863, 15.217], [4.355, 43.195, 16.827], [6.534, 39.06, 16.571], [4.355, 35.093, 16.862], [6.534, 30.793, 16.836], [4.355, 26.751, 16.656], [6.534, 47.338, 16.772], [6.534, 44.827, 19.251], [4.355, 40.719, 19.251], [6.534, 36.612, 19.251], [4.355, 32.504, 19.251], [6.534, 28.396, 19.251], [4.355, 24.289, 19.251], [6.534, 42.088, 20.864], [4.355, 37.981, 20.864], [6.534, 33.873, 20.864], [4.355, 29.766, 20.864], [6.534, 25.658, 20.864], [4.355, 46.196, 20.864], [4.355, 43.458, 23.262], [6.534, 39.35, 23.262], [4.355, 35.242, 23.262], [6.534, 31.135, 23.262], [4.355, 27.027, 23.262], [6.534, 47.565, 23.262], [6.534, 44.827, 24.875], [4.355, 40.719, 24.875], [6.534, 36.612, 24.875], [4.355, 32.504, 24.875], [6.534, 28.396, 24.875], [4.355, 24.289, 24.875]]}, "run_times": ["search of a film's placings with PET-MAD (84 atoms): 52 s on 16 vCPUs (AMD EPYC).", "r²SCAN+rVV10 relaxation of a slab, 5 runs (36 to 84 atoms): 50 to 318 s each on 16 vCPUs (AMD EPYC, Intel Xeon).", "r²SCAN+rVV10 relaxation of a joined cell (84 atoms): 214 s on 16 vCPUs (AMD EPYC).", "r²SCAN+rVV10 relaxation of a bare slab, 2 runs (48 atoms): 44 to 57 s each on 16 vCPUs (AMD EPYC).", "r²SCAN+rVV10 relaxation of a bare film in the DFT code, 2 runs (36 atoms): 56 to 94 s each on 16 vCPUs (AMD EPYC, Intel Xeon).", "r²SCAN+rVV10 single point of a crystal (3 atoms): 3 s on 16 vCPUs (AMD EPYC).", "HSE06 single point of a crystal (3 atoms): 5 s on 16 vCPUs (AMD EPYC).", "r²SCAN+rVV10 single point of a joined cell (84 atoms): 50 s on 16 vCPUs (AMD EPYC)."]}